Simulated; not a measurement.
{"formula": "MnS2", "space_group": "Pa-3", "property": "magnetocrystalline anisotropy and orbital moments", "method": {"name": "r²SCAN with spin–orbit coupling, in the projected form, by second variation, without the spins' canting", "program": "dft", "known_error": "On insulators with first-row d³ or high-spin d⁵ ions in our tests, it missed the measured anisotropy by up to 0.35 meV per magnetic atom. On eight of those in the DFT code, second variation missed by up to 0.13 meV, which was half of that crystal's measured value, and gave the wrong sign for one with a tiny anisotropy. r²SCAN has no unique form for spins that can tilt. On 60 random magnets with small cells, in the DFT code but with older PAW data and coarser k-meshes, the spin–orbit part in its multicollinear form, which we trust less, differed from the projected form's by a median of 21%, and had the other sign for 6."}, "notes": ["These values belong to the calculated collinear order, which may well not be the real one, and another order would have others.", "The anisotropy is for 0 K, and includes the dipolar energy. We haven't tested the orbital moments against measurements.", "The remaining notes are on the crystal's structure and ground state.", "A real form can lie above another if it is made at high pressure or temperature. DFT can also misrank two forms, as r²SCAN puts rutile above anatase, and hcp Co above bcc.", "r²SCAN can choose the wrong magnetic order, or give one to a crystal that really has none."], "caution": "The crystal's structure or ground state is in some doubt; see the notes after the results.", "values": {"anisotropy_constant_MJ_per_m3": 0.095, "anisotropy_energy_meV_per_magnetic_atom": 0.033, "easy_axis": "c", "hard_axis": "b", "direction_is_clear_of_the_known_error": false, "orbital_moments_μB": {"spins along c": {"Mn": 0.006}, "spins along a": {"Mn": 0.006}}}, "structure": {"cell": {"a": 6.056}, "sites": [["Mn", "4a", 0, 0, 0], ["S", "8c", 0.4004, 0.4004, 0.4004]], "relaxed_in": "r²SCAN", "starting_structure": "a measured one from the Crystallography Open Database"}, "ground_state": {"method": "r²SCAN", "program": "dft", "energy_above_hull_meV_per_atom": 64, "magnetic_order": "antiferromagnetic"}, "notes_on_the_results": {"notes": ["In the calculated order, spins are opposed in 2/3 of the Mn–Mn pairs at 4.28 Å and in 1/3 at 6.06 Å. The real crystal's pattern can be another.", "Spin–orbit coupling is added to the collinear state by second variation. In r²SCAN the spin moments within atomic spheres are Mn ±4.28 μB. Without spin–orbit coupling, and on a rough k-mesh, the gap is about 1.1 eV.", "The easiest direction comes out as c. Spins along a cost 0.0329 meV per magnetic atom more, and along b, the hardest, 0.0342. The barrier between the first two is K = 0.095 MJ/m³. K is less than semilocal functionals usually miss by in an insulator, so which direction is easier isn't settled. The order has less symmetry than the crystal, and this is for the domain whose spins are reversed by the shortest step along c and kept by that along a.", "In meV per magnetic atom, the energy along a less that along c is made of +0.0086 from spin–orbit coupling in second variation and +0.0243 from the dipolar fields between the atoms (without a sample's shape). Half the change in each element's spin–orbit energy is Mn +0.0066, S +0.0019. That splits what two elements cause together equally between them, and would add up to the first part if second order were exact.", "Orbital moments are means over a site's atoms, projected on orthogonalised (Löwdin) atomic orbitals, in second variation, and positive where parallel to the atom's spin.", "The dipolar part is summed over the spin density of the run without spin–orbit coupling. It leaves out each atom's field on itself, taking an atom to be all the points that lie nearest to it. With touching spheres as the atoms, it would be +0.0247 meV per magnetic atom, in place of +0.0243.", "In its projected form, r²SCAN sees the spin density only along the direction that is being tested, so a tilt of the spins away from that direction has no exchange field. Symmetry lets the spins cant when they lie along some of these directions. The projected form leaves out the energy of that canting, which can exceed the whole anisotropy, and reverse its sign. Second variation in the multicollinear form, which includes canting but can also give an ion a false anisotropy, above all one of spin ½, would make the whole energy along a less that along c +0.0377 meV per magnetic atom, in place of +0.0329.", "The finest k-mesh has 192 points, with a smearing of 0.05 eV. The directions are compared by their free energies at that smearing. The PAW data and the cutoff, of 528 eV, are the defaults of the DFT code.", "The remaining notes are on the crystal's structure and ground state.", "The crystal lies 64 meV per atom above another structure of this formula, one built by analogy with a form of VS₂, in space group P-3m1.", "In its magnetic order, a distortion shifts atoms by up to 0.02 Å, which is averaged out in the structure that is given.", "Without a U, the gap in r²SCAN of a compound with moments on an open d shell can be several times too narrow."]}, "run_times": {"this_property": ["r²SCAN single point (24 atoms, 24 k-points, spin-polarised): 24 s on 8 vCPUs (Intel Xeon).", "NumPy and SciPy, dipolar sum over the spin density: 16 s on 8 vCPUs (Intel Xeon).", "r²SCAN single point with force-theorem magnetic anisotropy, continued from the converged state, 3 runs (24 atoms, 24 k-points, spin-polarised): from 1.7 min to 6.0 min (192-point k-mesh for the non-self-consistent bands) on 8 vCPUs (Intel Xeon), summing to 12 min.", "Together these used 1.7 vCPU-hours."]}}